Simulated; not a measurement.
{"formula": "V2Ir5Pd", "space_group": "Amm2", "property": "Mössbauer parameters", "of": {"nucleus": "193Ir"}, "method": {"name": "r²SCAN", "program": "dft", "known_error": "These runs use's own PAW data, which differ from the ground state's."}, "notes": ["Spin–orbit coupling is left out, which can move the gradients at and beside Ir. In our tests it moved some heavy elements' by next to nothing, and Bi's in Bi₂Se₃ by over half.", "Where the asymmetry is near 1, the signs and Vzz's axis say little."], "values": {"sites": {"Ir1": {"isomer_shift_mm_per_s": 0.73, "quadrupole_splitting_mm_per_s": -0.98, "Vzz_1e21_V_per_m2": -5.81, "asymmetry": 0.78, "Vzz_axis": "along a"}, "Ir2": {"isomer_shift_mm_per_s": 0.66, "quadrupole_splitting_mm_per_s": 1.0, "Vzz_1e21_V_per_m2": 6.41, "asymmetry": 0.25, "Vzz_axis": "towards a neighbouring V"}, "Ir3": {"isomer_shift_mm_per_s": 0.7, "quadrupole_splitting_mm_per_s": 1.77, "Vzz_1e21_V_per_m2": 10.2, "asymmetry": 0.91, "Vzz_axis": "at 70° to its shortest bond (to V)"}}, "mean_isomer_shift_mm_per_s": 0.69}, "structure": {"cell": {"a": 4.33, "b": 5.453, "c": 9.38}, "sites": [["V", "2a", 0, 0, 0], ["V", "2b", 0.5, 0, 0.3244], ["Ir", "2a", 0, 0, 0.4939], ["Ir", "4d", 0, 0.2489, 0.2448], ["Ir", "4e", 0.5, 0.2494, 0.077], ["Pd", "2b", 0.5, 0, 0.83]], "relaxed_in": "r²SCAN", "starting_structure": "a calculated one from the Open Quantum Materials Database"}, "ground_state": {"method": "r²SCAN", "program": "dft", "energy_above_hull_meV_per_atom": 56, "magnetic_order": "none"}, "notes_on_the_results": {"notes": ["The parameters are for atoms at rest. Velocities are for the γ ray of 73 keV. The splitting has the sign of eQVzz, for the ground level's tabulated quadrupole moment Q of +751 mb (Stone, IAEA, INDC(NDS)-0833, 2021). A site's number counts its element's sites in the structure's order.", "By Löwdin's projections in the DFT code, Ir1's d orbitals hold 7.87 electrons, and dxy + dx²−y² − (dxz + dyz)/2 − dz² is +0.01, with z along the axis of Vzz; Ir2's d orbitals hold 7.92 electrons, and dxy + dx²−y² − (dxz + dyz)/2 − dz² is −0.01, with z along the axis of Vzz; Ir3's d orbitals hold 7.90 electrons, and dxy + dx²−y² − (dxz + dyz)/2 − dz² is −0.05, with z along the axis of Vzz. These counts move charge from anions to cations, so they compare only between sites with like neighbours, and to about 0.03 electron. A positive imbalance makes Vzz more positive, but uneven p orbitals, which aren't counted, often outweigh it.", "The isomer shift is against Ir metal, from the density at the nucleus by a straight line that is fitted to the measured shifts of 7 sites. So few sites make the known error itself unsure, and five of them are complex ions, which we calculated in salts of our own choice."]}, "run_times": {"this_property": ["r²SCAN single point with electric field gradients (8 atoms, 3,510 k-points): 5.0 min on 4 vCPUs (Intel Xeon).", "r²SCAN single point with electric field gradients on a coarser k-mesh as a check (8 atoms, 1,728 k-points): 2.9 min on 4 vCPUs (Intel Xeon).", "r²SCAN single point (8 atoms, 864 k-points): 1.7 min on 4 vCPUs (Intel Xeon).", "Together these used 39 vCPU-minutes."]}}